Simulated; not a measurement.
{"formula": "ZrTi7N8", "space_group": "Fm-3m", "property": "optical response and colour of a metal", "method": {"name": "r²SCAN", "program": "dft", "known_error": "In our tests on 21 metals, its reflectance near 633 nm missed the measured one by 4 percentage points in the median, but by 19 to 28 in copper, TiN and AuAl₂, and in an earlier test by 38 in VN."}, "notes": ["The spectrum is that of independent particles, without local fields or spin–orbit coupling. The free electrons' damping isn't calculated, but taken as 0.1 eV. The transitions between bands are smeared by 0.1 eV, and their lifetimes, which would smooth peaks and dips, are left out.", "A reflectance is a flat surface's at normal incidence, and the colour is that of its mirror reflection in daylight. They and ε are means over polarisations. The film is free-standing and has that mean ε, and the sunlight is AM1.5G. The sphere is far smaller than the wavelength, and a value for a range is a mean over photon energy. The dip is the lowest clear local minimum from 390 to 750 nm, and its place is only rough.", "The lowest plasmon is taken as the first energy at which ε₁ rises through zero with an ε₂ under 2, or under 5 if that zero is sharp. The strongest peak of energy loss can lie far higher."], "structure": {"cell": {"a": 8.569}, "sites": [["Zr", "4a", 0, 0, 0], ["Ti", "4b", 0.5, 0.5, 0.5], ["Ti", "24d", 0, 0.25, 0.25], ["N", "8c", 0.25, 0.25, 0.25], ["N", "24e", 0.2561, 0, 0]], "relaxed_in": "r²SCAN", "starting_structure": "an ordered model of a disordered alloy, made by putting other elements into a structure from the Materials Project or the Crystallography Open Database and relaxing it with the learned potential PET-OMat"}, "values": {"unscreened_plasma_energy_of_free_electrons_eV": 7.22, "lowest_plasmon_eV": 2.75, "interband_onset_eV": null, "width_of_clear_window_above_plasmon_eV": 0.0, "reflectance_percent": {"450 nm": 18, "550 nm": 73, "633 nm": 87, "650 nm": 88}, "permittivity_at_633_nm": {"ε1": -9.2, "ε2": 2.3}, "dip_in_reflectance": {"wavelength_nm": 420, "reflectance_percent": 10}, "interband_ε2": {"0.5 eV": 33, "0.75 eV": 9.5, "1 eV": 5.0, "1.25 eV": 3.8, "1.5 eV": 2.1, "2 eV": 1.6, "3 eV": 1.8, "5 eV": 6.9}, "plasmonic_quality_−ε1/ε2_at_633_nm": 4.1, "colour_CIELAB": {"L*": 88, "a*": -5, "b*": 53, "C*": 53}, "sunlight_absorbed_by_an_opaque_piece_percent": 23, "daylight_through_a_10_nm_film_percent": 72, "absorption_of_a_small_sphere_in_water_um2_per_um3": {"400 to 700 nm": 46, "700 to 1350 nm": 1.4}, "mean_interband_ε2_from_800_to_2500_nm": 8.1}, "ground_state": {"method": "r²SCAN", "program": "dft", "energy_above_hull_meV_per_atom": 33, "magnetic_order": "none"}, "notes_on_the_results": {"notes": ["With the transitions between bands, the lowest plasmon lies at 2.75 eV, where the mean ε₁ rises through zero and ε₂, with the free electrons' part, is 1.8.", "Up to 8 eV, the mean ε₂ of the transitions between bands has a local peak of 9.3 at 6.9 eV. It is already over 1 at 0.3 eV, the lowest energy that is looked at, so no onset is given. It is over 1 at the plasmon, so no clear window, in which it would stay under 1, opens there.", "Between 0.5 and 5 eV, a small sphere of it in water absorbs with its most prominent peak at 2.39 eV, where its cross-section for each volume is 121 μm² per μm³ and ε is −3.4 + 2.1i. The sphere's plasmon needs ε₁ near −3.5 and a small ε₂."]}, "run_times": {"this_property": ["r²SCAN single point with independent-particle optics (16 atoms, 7×7×7 k-mesh, 94 empty bands): 14 min on 4 vCPUs (AMD EPYC)."]}}